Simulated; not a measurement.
{"formula": "TiCoSn", "space_group": "F-43m", "property": "relaxed structure and ground state", "method": {"name": "PBE", "program": "VASP 6.6.1", "in_general": "The crystal is relaxed with density functional theory in VASP, a plane-wave PAW code, using PBE, a GGA functional, with spin. DFT starts from a learned potential's guess (PET-MAD or PET-OMat) where that lies near the starting structure, and from the starting structure too where the guess goes far. A few collinear magnetic orders are tried wherever a moment survives, and the relaxation keeps the starting symmetry unless such an order lowers it. All this is at 0 K, for perfectly ordered crystals, without zero-point energy, spin–orbit coupling, a Hubbard U or long-range dispersion forces. VASP gives the energies, forces and stresses, and our own optimiser moves the atoms and the cell, with the stress corrected for the finite cutoff."}, "caution": "Some of these results are doubtful; see the notes after them.", "structure": {"cell": {"a": 5.953}, "sites": [["Ti", "4a", 0, 0, 0], ["Co", "4c", 0.25, 0.25, 0.25], ["Sn", "4b", 0.5, 0.5, 0.5]], "relaxed_in": "PBE", "starting_structure": "a calculated one from the Materials Project", "before_relaxation": {"space_group": "F-43m", "cell": {"a": 5.951}, "sites": [["Ti", "4a", 0, 0, 0], ["Co", "4c", 0.25, 0.25, 0.25], ["Sn", "4b", 0.5, 0.5, 0.5]]}}, "values": {"volume_Å3_per_atom": 17.58, "density_g_per_cm3": 7.1, "formation_energy_eV_per_atom": -0.318, "band_gap_eV": 0.0, "magnetic_order": "ferromagnetic", "net_spin_moment_μB_per_formula_unit": 0.82, "largest_atomic_spin_moment_μB": 0.35}, "notes_on_the_results": {"notes": ["Relaxed TiCoSn: space group F-43m, 3 atoms in the primitive cell, 17.58 Å³ per atom, 7.10 g/cm³", "Neighbours: Ti has 4 Co at 2.58 Å and 6 Sn at 2.98 Å. Co has 4 Ti at 2.58 Å and 4 Sn at 2.58 Å. Sn has 4 Co at 2.58 Å and 6 Ti at 2.98 Å.", "Formation energy: −0.318 eV per atom, from hcp Ti (space group P6_3/mmc), ferromagnetic hcp Co (space group P6_3/mmc) and grey Sn (space group Fd-3m).", "Magnetism: ferromagnetic, with a net moment of 0.82 μB per formula unit (μ₀M = 0.181 T). The moments within atomic spheres, whose radii are about 0.4 of each atom's shortest bond and so grow with it, are Ti 0.26, Co 0.35 μB. DFT often gives a metal weak moments that the real one lacks, so these may not be real.", "This is the lowest state found from six collinear starts. On the structure relaxed from parallel spins, rougher runs with fewer k-points give the states these energies in meV per Ti or Co atom: parallel, 0; no moments, +4.8. With each relaxed and with the full k-points, the best other state lies 5.3 meV per Ti or Co atom higher.", "Band gap (PBE): none, so it is a metal. The density of states at the Fermi level, averaged over about 0.1 eV, is 1.59 per eV per atom. Its spin polarisation is 46%, in favour of the minority spin. It isn't a half-metal: the majority spin has a gap of 0.81 eV, but the Fermi level lies 0.11 eV below it."]}, "run_times": {"this_calculation": ["The learned potential PET-OMat, first guess at the structure, which DFT may not use (3 atoms): 9 s on 4 vCPUs (AMD EPYC).", "VASP, PBE single point, 8 runs (light settings): from 10 s (3 atoms, 432 k-points) to 2.0 min (6 atoms, 216 k-points, spin-polarised) on 16 vCPUs, summing to 6.0 min.", "The learned potential PET-OMat, finite-difference Hessian to precondition DFT's relaxation, 3 runs (3 atoms): 8 to 10 s each on 4 vCPUs (AMD EPYC), summing to 28 s.", "VASP, PBE relaxation, 3 runs (3 atoms, 2 steps): from 49 s (7×7×7 k-mesh, spin-polarised) to 90 s (13×13×13 k-mesh, spin-polarised) on 16 vCPUs (AMD EPYC), summing to 3.2 min.", "VASP, PBE single point with band energies (3 atoms, 13×13×13 k-mesh, bands at 99 k-points, spin-polarised): 64 s on 16 vCPUs (AMD EPYC).", "Together these used 2.8 vCPU-hours."]}}